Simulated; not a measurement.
{"property": "energy of a planar fault", "host": "Si", "host_structure": "hexagonal-diamond", "fault": "inclusion of four cubically stacked layers on (0 0 0 1)", "series": ["The inclusion of four cubically stacked layers on (0 0 0 1) in hexagonal-diamond crystals", "Planar faults in hexagonal-diamond Si"], "definition": "The energy is the excess over the perfect crystal, for each unit of the fault's area. The energy is the whole inclusion's, with both its faces. A negative energy means that the faulted crystal lies below the perfect one.", "method": "r²SCAN, with plane waves and PAW, in a periodic cell of 36 atoms with no vacuum, and one fault in its 57 Å. The stacking defines the structure, so none was searched for. The atoms and the cell relaxed along the normal, keeping the threefold symmetry. The plane waves faded out smoothly about a cutoff of 300 eV, with Gaussian smearing of 0.01 eV, and energies are taken to zero width. It was relaxed on 7×7×1 (generalised) k-points, and its energy is on 12×12×1. The DFT code's search for lower electronic states ran on each final structure, and included magnetic ones. HSE06, PBEsol and LDA repeated it as single points on r²SCAN's structures, at 300, 300 and 300 eV. The structures were scaled by 0.998 for PBEsol and 0.992 for LDA, which brings the pure host to that functional's own volume. HSE06 took the coarser mesh, and its energies add r²SCAN's change from that to the finer one. TASK gave band edges alone. There is no spin–orbit coupling, and no vibration or temperature. Neighbours are listed out to 2.87 Å, or to 1.22 times the nearest one's distance if that is more.", "known_errors": "Against measured intrinsic, I2 and single Shockley faults in 20 semiconductors, the median error was 10% (6 mJ/m²) in r²SCAN, 11% in HSE06, 18% in PBEsol and 29% in LDA. r²SCAN missed by a factor of 1.7 to 4.6 in ZnO, where it was low, and in GaN, InN, BeO, ZnS and ZnSe, where it was high. Other stackings' energies weren't checked. Cells half as long again moved 14 faults' energies by 1.2 mJ/m² (0.5%) on average, and at most by 9 (2.5%).", "fault_energy_mJ_per_m2": {"r2SCAN": -138, "HSE06": -131, "PBEsol": -107, "LDA": -112}, "agreement": "The methods agree on the sign. They span 31, or 25% of their mean size.", "band_edges": {"about": "These are one-electron levels of the repeated cell, with no exciton. Each shift is from the perfect crystal's edge, aligned by the atoms' potentials midway between faults, and a narrowing over the gap means that the bands overlap. r²SCAN looked for the edges at the crystal's valleys and along lines of the plane's zone, and the other functionals took its best k-points, which are in the cell's first two reciprocal vectors. A share is a level's within 10 Å of a fault's middle, where 39% of the atoms lie. A level that the fault binds weakly or repels depends on the faults' spacing. A shift away from the gap comes from the repetition, and a lone fault has none. Against 12 measured falls of an exciton's energy at stacking faults, HSE06's narrowing had a median error of 23% (0.03 eV). It was within 15% for six of seven faults in 4H-SiC and 78% too large for the (4,1) fault, and 31 to 52% too small in GaN, ZnO and GaAs. Other boundaries' levels weren't checked. Cells half as long again moved five narrowings by 0.02 eV (14%) on average, and more than doubled 3C-SiC's, which is polar.", "HSE06": {"perfect_gap_eV": 0.97, "narrowing_eV": -0.025, "last_filled_level": {"shift_eV": -0.022, "share_near_a_fault": 0.1, "k_in_the_plane": [0.0, 0.0]}, "first_empty_level": {"shift_eV": 0.003, "share_near_a_fault": 0.29, "k_in_the_plane": [0.5, 0.0]}}, "r2SCAN": {"perfect_gap_eV": 0.612, "narrowing_eV": -0.025, "last_filled_level": {"shift_eV": -0.022, "share_near_a_fault": 0.1, "k_in_the_plane": [0.0, 0.0]}, "first_empty_level": {"shift_eV": 0.003, "share_near_a_fault": 0.27, "k_in_the_plane": [0.5, 0.0]}}, "TASK": {"perfect_gap_eV": 0.874, "narrowing_eV": -0.028, "last_filled_level": {"shift_eV": -0.024, "share_near_a_fault": 0.1, "k_in_the_plane": [0.0, 0.0]}, "first_empty_level": {"shift_eV": 0.003, "share_near_a_fault": 0.28, "k_in_the_plane": [0.5, 0.0]}}, "agreement_on_the_narrowing": "The methods agree on the sign. They span 0.003, or 12% of their mean size."}, "at_the_fault_r2SCAN": {"energy_for_each_cell_of_the_plane_meV": -109.6, "area_of_that_cell_ang2": 12.72, "on_the_coarser_mesh_mJ_per_m2": -141, "expansion_along_the_normal_ang": -0.096, "before_relaxing_mJ_per_m2": -130, "layers_by_cubic_or_hexagonal_stacking": "hhhhhhhcccchhhhhhh", "nearest_inequivalent_atoms": [{"element": "Si", "height_ang": -3.54, "stacking": "cubic", "neighbours_ang": "3 Si at 2.350, 1 Si at 2.355", "bader_charge_e": 0.0}, {"element": "Si", "height_ang": -2.75, "stacking": "cubic", "neighbours_ang": "3 Si at 2.350, 1 Si at 2.357", "bader_charge_e": 0.0}, {"element": "Si", "height_ang": -0.4, "stacking": "cubic", "neighbours_ang": "3 Si at 2.350, 1 Si at 2.357", "bader_charge_e": 0.0}]}, "perfect_crystal_r2SCAN": {"space_group": "P6_3/mmc (194)", "unstrained_cell_to_which_the_indices_refer": {"a_ang": 3.832, "b_ang": 3.832, "c_ang": 6.342, "alpha": 90.0, "beta": 90.0, "gamma": 120.0}, "bulk_modulus_at_fixed_shape_and_sites_GPa": 97, "unstrained_gap_eV": 0.61, "atoms": [{"element": "Si", "neighbours_ang": "3 Si at 2.353, 1 Si at 2.371", "bader_charge_e": 0.0}]}, "structure_r2SCAN": {"space_group": "R-3m (166)", "cell_ang": [[3.832, 0.0, 0.0], [1.916, 3.319, 0.0], [-1.916, 1.106, 56.986]], "atoms_ang": ["Si 0.000 0.000 0.048", "Si 1.916 3.319 2.419", "Si 1.916 1.106 3.219", "Si 1.916 1.106 5.590", "Si 1.916 3.319 6.390", "Si 1.916 3.319 8.761", "Si 1.916 1.106 9.561", "Si 1.916 1.106 11.932", "Si 1.916 3.319 12.732", "Si 1.916 3.319 15.103", "Si 1.916 1.106 15.903", "Si 1.916 1.106 18.274", "Si 1.916 3.319 19.073", "Si 1.916 3.319 21.447", "Si 1.916 1.106 22.242", "Si 1.916 1.106 24.597", "Si 3.832 2.213 25.388", "Si 3.832 2.213 27.745", "Si 1.916 3.319 28.537", "Si 1.916 3.319 30.894", "Si 1.916 1.106 31.685", "Si 1.916 1.106 34.040", "Si 0.000 2.213 34.836", "Si 0.000 2.213 37.209", "Si 1.916 1.106 38.008", "Si 1.916 1.106 40.379", "Si 0.000 2.213 41.179", "Si 0.000 2.213 43.550", "Si 1.916 1.106 44.350", "Si 1.916 1.106 46.721", "Si 0.000 2.213 47.521", "Si 0.000 2.213 49.892", "Si 1.916 1.106 50.692", "Si 1.916 1.106 53.063", "Si 0.000 2.213 53.863", "Si 0.000 2.213 56.234"]}, "run_times": ["r²SCAN relaxation of the perfect crystal, in the DFT code (4 atoms): 8 s on 8 vCPUs (AMD EPYC).", "r²SCAN relaxation of a fault, with single points of it and of the perfect crystal, in the DFT code (36 atoms): 148 s on 16 vCPUs (AMD EPYC 9755).", "HSE06 single points on r²SCAN's structures, in the DFT code (36 atoms): 319 s on 16 vCPUs (AMD EPYC 9755).", "PBEsol search for the perfect crystal's volume, in the DFT code (4 atoms): 22 s on 8 vCPUs (Intel Xeon).", "PBEsol single points on r²SCAN's structures, in the DFT code (36 atoms): 145 s on 16 vCPUs (Intel Xeon).", "LDA search for the perfect crystal's volume, in the DFT code (4 atoms): 8 s on 8 vCPUs (Intel Xeon).", "LDA single points on r²SCAN's structures, in the DFT code (36 atoms): 81 s on 16 vCPUs (AMD EPYC).", "TASK single points on r²SCAN's structures, in the DFT code (36 atoms): 250 s on 16 vCPUs (Intel Xeon 6975P-C)."]}